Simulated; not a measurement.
{"material": "amorphous Al₀.₅Ge₀.₅O₁.₅N₀.₁₇ on GaN", "family": "amorphous insulators on GaN and silicon carbide", "design": {"channel": "GaN", "host": "Al", "guest": "Ge", "share": 0.5, "nitrogen": 0.1}, "what": "one periodic stack of amorphous Al₀.₅Ge₀.₅O₁.₅N₀.₁₇ and GaN(0001), with two interfaces", "formula": "Al24Ga120Ge24H18N130O78", "method": "Quenched from the melt with the learned potential PET-MAD, and partly relaxed in r²SCAN with the channel's inner planes held. The barriers use this stack's line-up, HSE06 edges for the channel, and dielectric-dependent PBE0 edges for the vibrating glass. The channel is two mirrored halves, whose backs are capped with hydrogen and face each other across a gap.", "check_against_measurements": {"summary": "Barriers for holes were compared with 18 photoemission values from three groups, mostly of simple oxides on GaN. A change of insulator within one group's values was 0.63 eV off, against 1.03 eV for predicting no change, but among the metal oxides alone it was hardly better than predicting no change. Barriers for electrons failed the same check (1.6 eV off, no better than no change), and oxynitrides, the interface's own dipole and the other properties are unchecked.", "properties": {"barrier for holes": {"bar": "missed, with an error in a change of 0.63 eV, where 0.5 was allowed and predicting no change gives 1.03", "least_change_taken_as_resolved": "0.65 eV"}}, "failed": {"barrier for electrons": "an error in a change of 1.63 eV, against a bar of 0.50 and 1.60 for predicting no change"}}, "known_limit": "Against 12 measured cases on GaN and SiC, ten of this method's conduction edges were within about 0.8 eV, as often high as low. MgO's was about 3 eV too low, and that of an oxide of Al and Ti 1.5 eV too high. So a change in the barrier for electrons between insulators was no better than predicting none.", "caveats": ["By our own rule, a cell is partly crystallised if its cations' strongest Bragg peak is over half a perfect crystal's. Glassy ones have 0.15 to 0.4 of it, and some lie between.", "The hybrid's gaps of these glasses can miss those of real films by about 2 eV either way. Silica's is 9.9 eV against a measured 8.9 (Afanas'ev and Stesmans, 2000), and MgO's barriers on GaN are 2.3 eV for holes and 0.1 for electrons, against a measured 1.2 and 2.8 (Supardan and colleagues, 2019)."], "against_photoemission": "This very pair wasn't compared. In the check's Al₂O₃ on GaN, the insulator's conduction edge over the channel's valence edge is 0.13 eV above the median of 3 series of measurements (whose values span 0.8 eV), and the barrier for holes is within 0.1 eV of the median of 2 series of measurements (whose values span 0.8 eV). In the check's Al₀.₆₄Ti₀.₃₆O₁.₆₈ on GaN, the insulator's conduction edge over the channel's valence edge is 1.55 eV above one group's measured value, and the barrier for holes is 0.66 eV above one group's measured value. Nitrogen moves the valence edge, and this design may miss by another amount.", "quench_ps": 14.1, "partly_crystallised": false, "strongest_bragg_peak_of_the_cations": 0.243, "barriers_ev": {"electrons": 1.806, "holes": 1.045}, "r2scan_gap_at_one_k_point_ev": 0.661, "largest_force_left_ev_angstrom": 0.116, "structure_from_learned_potential": {"lattice_angstrom": [[9.567, 5.524, 0.0], [-9.567, 5.524, 0.0], [0.0, 0.0, 47.323]], "sites_fractional": [["Ga", 0.0006, 0.5038, 0.595], ["Ga", 0.1645, 0.8326, 0.5936], ["Ga", 0.9967, 0.9961, 0.5895], ["Ga", 0.1651, 0.3327, 0.5918], ["Ga", 0.3315, 0.6689, 0.5935], ["Ga", 0.3268, 0.163, 0.5916], ["Ga", 0.4956, 0.5014, 0.5899], ["Ga", 0.6638, 0.8337, 0.5909], ["Ga", 0.4944, 0.9942, 0.592], ["Ga", 0.6571, 0.3271, 0.5951], ["Ga", 0.8279, 0.6607, 0.5923], ["Ga", 0.8326, 0.1667, 0.5925], ["N", 0.1653, 0.6679, 0.5798], ["N", 0.3305, 0.9995, 0.5787], ["N", 0.1627, 0.1645, 0.5784], ["N", 0.3299, 0.5017, 0.5782], ["N", 0.4974, 0.8297, 0.578], ["N", 0.4942, 0.3321, 0.5798], ["N", 0.6639, 0.6656, 0.578], ["N", 0.8321, 0.0005, 0.5779], ["N", 0.663, 0.1638, 0.5803], ["N", 0.8277, 0.4918, 0.5807], ["N", 0.9947, 0.8276, 0.5788], ["N", 0.9987, 0.3361, 0.5803], ["Ga", 0.1666, 0.6667, 0.5386], ["Ga", 0.3327, 0.9994, 0.5379], ["Ga", 0.1667, 0.1669, 0.5374], ["Ga", 0.3329, 0.5009, 0.5376], ["Ga", 0.4992, 0.8323, 0.5375], ["Ga", 0.4998, 0.3331, 0.5381], ["Ga", 0.6669, 0.667, 0.5374], ["Ga", 0.8329, 0.0002, 0.5373], ["Ga", 0.6662, 0.1663, 0.5386], ["Ga", 0.8327, 0.4983, 0.5389], ["Ga", 0.9995, 0.8319, 0.5378], ["Ga", 0.9999, 0.3343, 0.5386], ["N", 0.0, 0.5, 0.5245], ["N", 0.1667, 0.8333, 0.5245], ["N", 0.0, 0.0, 0.5245], ["N", 0.1667, 0.3333, 0.5245], ["N", 0.3333, 0.6667, 0.5245], ["N", 0.3333, 0.1667, 0.5245], ["N", 0.5, 0.5, 0.5245], ["N", 0.6667, 0.8333, 0.5245], ["N", 0.5, 0.0, 0.5245], ["N", 0.6667, 0.3333, 0.5245], ["N", 0.8333, 0.6667, 0.5245], ["N", 0.8333, 0.1667, 0.5245], ["Ga", 0.0, 0.5, 0.4831], ["Ga", 0.1667, 0.8333, 0.4831], ["Ga", 0.0, 0.0, 0.4831], ["Ga", 0.1667, 0.3333, 0.4831], ["Ga", 0.3333, 0.6667, 0.4831], ["Ga", 0.3333, 0.1667, 0.4831], ["Ga", 0.5, 0.5, 0.4831], ["Ga", 0.6667, 0.8333, 0.4831], ["Ga", 0.5, 0.0, 0.4831], ["Ga", 0.6667, 0.3333, 0.4831], ["Ga", 0.8333, 0.6667, 0.4831], ["Ga", 0.8333, 0.1667, 0.4831], ["N", 0.1667, 0.6667, 0.4696], ["N", 0.3333, 1.0, 0.4696], ["N", 0.1667, 0.1667, 0.4696], ["N", 0.3333, 0.5, 0.4696], ["N", 0.5, 0.8333, 0.4696], ["N", 0.5, 0.3333, 0.4696], ["N", 0.6667, 0.6667, 0.4696], ["N", 0.8333, 1.0, 0.4696], ["N", 0.6667, 0.1667, 0.4696], ["N", 0.8333, 0.5, 0.4696], ["N", 0.0, 0.8333, 0.4696], ["N", 1.0, 0.3333, 0.4696], ["Ga", 0.1667, 0.6667, 0.4282], ["Ga", 0.3333, 1.0, 0.4282], ["Ga", 0.1667, 0.1667, 0.4282], ["Ga", 0.3333, 0.5, 0.4282], ["Ga", 0.5, 0.8333, 0.4282], ["Ga", 0.5, 0.3333, 0.4282], ["Ga", 0.6667, 0.6667, 0.4282], ["Ga", 0.8333, 1.0, 0.4282], ["Ga", 0.6667, 0.1667, 0.4282], ["Ga", 0.8333, 0.5, 0.4282], ["Ga", 0.0, 0.8333, 0.4282], ["Ga", 1.0, 0.3333, 0.4282], ["N", 0.0, 0.5, 0.4147], ["N", 0.1667, 0.8333, 0.4147], ["N", 0.0, 0.0, 0.4147], ["N", 0.1667, 0.3333, 0.4147], ["N", 0.3333, 0.6667, 0.4147], ["N", 0.3333, 0.1667, 0.4147], ["N", 0.5, 0.5, 0.4147], ["N", 0.6667, 0.8333, 0.4147], ["N", 0.5, 0.0, 0.4147], ["N", 0.6667, 0.3333, 0.4147], ["N", 0.8333, 0.6667, 0.4147], ["N", 0.8333, 0.1667, 0.4147], ["Ga", 0.0, 0.5, 0.3734], ["Ga", 0.1667, 0.8333, 0.3734], ["Ga", 0.0, 0.0, 0.3734], ["Ga", 0.1667, 0.3333, 0.3734], ["Ga", 0.3333, 0.6667, 0.3734], ["Ga", 0.3333, 0.1667, 0.3734], ["Ga", 0.5, 0.5, 0.3734], ["Ga", 0.6667, 0.8333, 0.3734], ["Ga", 0.5, 0.0, 0.3734], ["Ga", 0.6667, 0.3333, 0.3734], ["Ga", 0.8333, 0.6667, 0.3734], ["Ga", 0.8333, 0.1667, 0.3734], ["N", 0.1667, 0.6667, 0.3598], ["N", 0.3333, 1.0, 0.3598], ["N", 0.1667, 0.1667, 0.3598], ["N", 0.3333, 0.5, 0.3598], ["N", 0.5, 0.8333, 0.3598], ["N", 0.5, 0.3333, 0.3598], ["N", 0.6667, 0.6667, 0.3598], ["N", 0.8333, 1.0, 0.3598], ["N", 0.6667, 0.1667, 0.3598], ["N", 0.8333, 0.5, 0.3598], ["N", 0.0, 0.8333, 0.3598], ["N", 1.0, 0.3333, 0.3598], ["H", 0.3333, 1.0, 0.3383], ["H", 0.1667, 0.1667, 0.3383], ["H", 0.3333, 0.5, 0.3383], ["H", 0.5, 0.8333, 0.3383], ["H", 0.6667, 0.6667, 0.3383], ["H", 0.6667, 0.1667, 0.3383], ["H", 0.8333, 0.5, 0.3383], ["H", 0.0, 0.8333, 0.3383], ["H", 1.0, 0.3333, 0.3383], ["Ga", 0.9984, 0.4966, 0.998], ["Ga", 0.1671, 0.8296, 0.0001], ["Ga", 0.0063, 0.9975, 0.9966], ["Ga", 0.1719, 0.3426, 0.9983], ["Ga", 0.3376, 0.6658, 0.0014], ["Ga", 0.3369, 0.1719, 0.0021], ["Ga", 0.5026, 0.5031, 0.0016], ["Ga", 0.6725, 0.8447, 0.9976], ["Ga", 0.4964, 0.0, 0.9995], ["Ga", 0.669, 0.3453, 0.9971], ["Ga", 0.8369, 0.6717, 0.0066], ["Ga", 0.8406, 0.1674, 0.9997], ["N", 0.1668, 0.6601, 0.0134], ["N", 0.3323, 0.0011, 0.0143], ["N", 0.1672, 0.171, 0.0119], ["N", 0.3374, 0.5022, 0.0148], ["N", 0.5036, 0.8377, 0.0132], ["N", 0.5061, 0.3391, 0.0147], ["N", 0.6698, 0.6745, 0.0125], ["N", 0.8405, 0.0014, 0.0133], ["N", 0.6688, 0.1721, 0.0096], ["N", 0.8365, 0.5037, 0.0134], ["N", 0.0046, 0.8358, 0.0145], ["N", 0.0024, 0.3356, 0.0136], ["Ga", 0.1661, 0.665, 0.0546], ["Ga", 0.3332, 0.9999, 0.0551], ["Ga", 0.1657, 0.1673, 0.0539], ["Ga", 0.3327, 0.4996, 0.0554], ["Ga", 0.5009, 0.8342, 0.0546], ["Ga", 0.5013, 0.334, 0.0553], ["Ga", 0.6657, 0.6683, 0.0552], ["Ga", 0.8348, 0.0, 0.0541], ["Ga", 0.6672, 0.1676, 0.0535], ["Ga", 0.8341, 0.4986, 0.0552], ["Ga", 0.0026, 0.8361, 0.0556], ["Ga", 0.0009, 0.3338, 0.0545], ["N", 0.0, 0.5, 0.0684], ["N", 0.1667, 0.8333, 0.0684], ["N", 0.0, 0.0, 0.0684], ["N", 0.1667, 0.3333, 0.0684], ["N", 0.3333, 0.6667, 0.0684], ["N", 0.3333, 0.1667, 0.0684], ["N", 0.5, 0.5, 0.0684], ["N", 0.6667, 0.8333, 0.0684], ["N", 0.5, 0.0, 0.0684], ["N", 0.6667, 0.3333, 0.0684], ["N", 0.8333, 0.6667, 0.0684], ["N", 0.8333, 0.1667, 0.0684], ["Ga", 0.0, 0.5, 0.1098], ["Ga", 0.1667, 0.8333, 0.1098], ["Ga", 0.0, 0.0, 0.1098], ["Ga", 0.1667, 0.3333, 0.1098], ["Ga", 0.3333, 0.6667, 0.1098], ["Ga", 0.3333, 0.1667, 0.1098], ["Ga", 0.5, 0.5, 0.1098], ["Ga", 0.6667, 0.8333, 0.1098], ["Ga", 0.5, 0.0, 0.1098], ["Ga", 0.6667, 0.3333, 0.1098], ["Ga", 0.8333, 0.6667, 0.1098], ["Ga", 0.8333, 0.1667, 0.1098], ["N", 0.1667, 0.6667, 0.1233], ["N", 0.3333, 1.0, 0.1233], ["N", 0.1667, 0.1667, 0.1233], ["N", 0.3333, 0.5, 0.1233], ["N", 0.5, 0.8333, 0.1233], ["N", 0.5, 0.3333, 0.1233], ["N", 0.6667, 0.6667, 0.1233], ["N", 0.8333, 1.0, 0.1233], ["N", 0.6667, 0.1667, 0.1233], ["N", 0.8333, 0.5, 0.1233], ["N", 0.0, 0.8333, 0.1233], ["N", 1.0, 0.3333, 0.1233], ["Ga", 0.1667, 0.6667, 0.1646], ["Ga", 0.3333, 1.0, 0.1646], ["Ga", 0.1667, 0.1667, 0.1646], ["Ga", 0.3333, 0.5, 0.1646], ["Ga", 0.5, 0.8333, 0.1646], ["Ga", 0.5, 0.3333, 0.1646], ["Ga", 0.6667, 0.6667, 0.1646], ["Ga", 0.8333, 1.0, 0.1646], ["Ga", 0.6667, 0.1667, 0.1646], ["Ga", 0.8333, 0.5, 0.1646], ["Ga", 0.0, 0.8333, 0.1646], ["Ga", 1.0, 0.3333, 0.1646], ["N", 0.0, 0.5, 0.1782], ["N", 0.1667, 0.8333, 0.1782], ["N", 0.0, 0.0, 0.1782], ["N", 0.1667, 0.3333, 0.1782], ["N", 0.3333, 0.6667, 0.1782], ["N", 0.3333, 0.1667, 0.1782], ["N", 0.5, 0.5, 0.1782], ["N", 0.6667, 0.8333, 0.1782], ["N", 0.5, 0.0, 0.1782], ["N", 0.6667, 0.3333, 0.1782], ["N", 0.8333, 0.6667, 0.1782], ["N", 0.8333, 0.1667, 0.1782], ["Ga", 0.0, 0.5, 0.2195], ["Ga", 0.1667, 0.8333, 0.2195], ["Ga", 0.0, 0.0, 0.2195], ["Ga", 0.1667, 0.3333, 0.2195], ["Ga", 0.3333, 0.6667, 0.2195], ["Ga", 0.3333, 0.1667, 0.2195], ["Ga", 0.5, 0.5, 0.2195], ["Ga", 0.6667, 0.8333, 0.2195], ["Ga", 0.5, 0.0, 0.2195], ["Ga", 0.6667, 0.3333, 0.2195], ["Ga", 0.8333, 0.6667, 0.2195], ["Ga", 0.8333, 0.1667, 0.2195], ["N", 0.1667, 0.6667, 0.2331], ["N", 0.3333, 1.0, 0.2331], ["N", 0.1667, 0.1667, 0.2331], ["N", 0.3333, 0.5, 0.2331], ["N", 0.5, 0.8333, 0.2331], ["N", 0.5, 0.3333, 0.2331], ["N", 0.6667, 0.6667, 0.2331], ["N", 0.8333, 1.0, 0.2331], ["N", 0.6667, 0.1667, 0.2331], ["N", 0.8333, 0.5, 0.2331], ["N", 0.0, 0.8333, 0.2331], ["N", 1.0, 0.3333, 0.2331], ["H", 0.3333, 1.0, 0.2546], ["H", 0.1667, 0.1667, 0.2546], ["H", 0.3333, 0.5, 0.2546], ["H", 0.5, 0.8333, 0.2546], ["H", 0.6667, 0.6667, 0.2546], ["H", 0.6667, 0.1667, 0.2546], ["H", 0.8333, 0.5, 0.2546], ["H", 0.0, 0.8333, 0.2546], ["H", 1.0, 0.3333, 0.2546], ["O", 0.1845, 0.4046, 0.9611], ["O", 0.9277, 0.8301, 0.7131], ["N", 0.4839, 0.8164, 0.6843], ["O", 0.1802, 0.9241, 0.7708], ["Al", 0.8028, 0.9653, 0.7541], ["O", 0.6887, 0.879, 0.7268], ["Ge", 0.842, 0.998, 0.6423], ["N", 0.2707, 0.735, 0.911], ["O", 0.0459, 0.9105, 0.8957], ["O", 0.782, 0.6252, 0.6301], ["Al", 0.2872, 0.5497, 0.7714], ["O", 0.9957, 0.6947, 0.8112], ["O", 0.7501, 0.4163, 0.9012], ["O", 0.1017, 0.1834, 0.684], ["Al", 0.2323, 0.0289, 0.8869], ["Ge", 0.6546, 0.8364, 0.6927], ["Ge", 0.8118, 0.5746, 0.8117], ["O", 0.2792, 0.5073, 0.8098], ["Al", 0.6204, 0.8511, 0.9251], ["O", 0.4459, 0.9175, 0.6272], ["O", 0.9294, 0.426, 0.961], ["O", 0.8958, 0.1708, 0.9621], ["Al", 0.0841, 0.8054, 0.701], ["O", 0.3521, 0.0861, 0.8166], ["N", 0.1695, 0.3489, 0.8645], ["Al", 0.2005, 0.7913, 0.7589], ["O", 0.1492, 0.3763, 0.7534], ["Al", 0.4753, 0.3583, 0.9427], ["O", 0.0525, 0.4442, 0.9127], ["O", 0.017, 0.4485, 0.8234], ["O", 0.7968, 0.5099, 0.7771], ["O", 0.9999, 0.1941, 0.9177], ["Al", 0.0687, 0.8604, 0.9337], ["O", 0.318, 0.4693, 0.6814], ["N", 0.2215, 0.7601, 0.6816], ["O", 0.79, 0.486, 0.8443], ["O", 0.0421, 0.9693, 0.8143], ["Ge", 0.1557, 0.2191, 0.7517], ["O", 0.5284, 0.6708, 0.9155], ["O", 0.3075, 0.6345, 0.6327], ["N", 0.0009, 0.9607, 0.9571], ["Al", 0.3791, 0.5408, 0.94], ["Ge", 0.002, 0.2255, 0.8798], ["O", 0.4672, 0.6063, 0.7664], ["O", 0.265, 0.5955, 0.7304], ["Ge", 0.0897, 0.6134, 0.9059], ["O", 0.866, 0.2513, 0.867], ["O", 0.2541, 0.713, 0.8354], ["O", 0.3792, 0.2015, 0.9644], ["O", 0.2995, 0.1287, 0.6315], ["Al", 0.3395, 0.3755, 0.8803], ["O", 0.4439, 0.9748, 0.9604], ["Al", 0.7804, 0.3161, 0.8466], ["O", 0.9899, 0.0737, 0.7381], ["O", 0.4684, 0.8115, 0.8604], ["O", 0.0561, 0.4656, 0.6889], ["O", 0.5408, 0.4558, 0.8814], ["Ge", 0.8856, 0.5381, 0.7457], ["Ge", 0.3932, 0.8871, 0.6614], ["O", 0.8361, 0.9778, 0.6799], ["O", 0.7659, 0.8223, 0.7754], ["O", 0.8442, 0.1456, 0.6309], ["O", 0.7598, 0.2706, 0.8105], ["Ge", 0.6109, 0.6896, 0.7889], ["Ge", 0.9708, 0.0672, 0.828], ["Al", 0.5935, 0.6398, 0.8803], ["Al", 0.0007, 0.016, 0.7006], ["Al", 0.4604, 0.072, 0.8407], ["O", 0.4328, 0.0544, 0.674], ["O", 0.3485, 0.9739, 0.87], ["O", 0.5679, 0.0088, 0.8236], ["Al", 0.1408, 0.9819, 0.6459], ["O", 0.0334, 0.2202, 0.8088], ["N", 0.666, 0.679, 0.6817], ["O", 0.6974, 0.8201, 0.865], ["O", 0.3649, 0.6831, 0.9612], ["O", 0.7852, 0.002, 0.8201], ["Al", 0.0215, 0.3382, 0.9427], ["N", 0.1506, 0.7936, 0.9619], ["O", 0.4279, 0.3057, 0.6754], ["O", 0.5947, 0.2235, 0.8581], ["N", 0.9675, 0.0577, 0.865], ["O", 0.6708, 0.6046, 0.8122], ["O", 0.4834, 0.5003, 0.9632], ["Al", 0.5478, 0.3027, 0.8853], ["Al", 0.8737, 0.8858, 0.8825], ["Al", 0.1255, 0.3742, 0.8284], ["O", 0.4952, 0.5347, 0.6306], ["O", 0.2068, 0.3372, 0.6293], ["O", 0.0526, 0.7, 0.7345], ["Ge", 0.4551, 0.1956, 0.6535], ["O", 0.9982, 0.9965, 0.6305], ["Ge", 0.2055, 0.0402, 0.7972], ["O", 0.5074, 0.2402, 0.9204], ["O", 0.7875, 0.6907, 0.8814], ["O", 0.0016, 0.5215, 0.6335], ["O", 0.5411, 0.9404, 0.9119], ["Ge", 0.3415, 0.7515, 0.7108], ["O", 0.2334, 0.196, 0.7807], ["O", 0.147, 0.8426, 0.6315], ["O", 0.1907, 0.6515, 0.7799], ["O", 0.0238, 0.6153, 0.8713], ["O", 0.8, 0.9246, 0.9132], ["O", 0.1244, 0.9655, 0.6831], ["N", 0.6892, 0.8374, 0.6308], ["Ge", 0.3213, 0.4941, 0.6449], ["Ge", 0.86, 0.5847, 0.885], ["Ge", 0.278, 0.2964, 0.6908], ["O", 0.3534, 0.3926, 0.9193], ["Ge", 0.3775, 0.6529, 0.8372], ["O", 0.2561, 0.99, 0.9223], ["Al", 0.824, 0.4705, 0.938], ["O", 0.6925, 0.8933, 0.9601], ["O", 0.7568, 0.5313, 0.7223], ["O", 0.3367, 0.2075, 0.8771], ["Al", 0.6288, 0.8923, 0.8412], ["Ge", 0.8053, 0.6654, 0.6985], ["O", 0.5344, 0.7519, 0.8148], ["N", 0.9523, 0.6487, 0.9222], ["O", 0.5995, 0.2748, 0.6321], ["O", 0.7539, 0.0812, 0.7674], ["Al", 0.404, 0.8666, 0.8879], ["Al", 0.4068, 0.0923, 0.9411], ["Ge", 0.1038, 0.6221, 0.8156], ["Ge", 0.0648, 0.5911, 0.6659], ["Ge", 0.7242, 0.1082, 0.8016], ["Al", 0.0892, 0.4535, 0.7246], ["O", 0.9353, 0.4168, 0.7412], ["O", 0.4246, 0.5599, 0.8605], ["O", 0.3423, 0.8661, 0.7356], ["O", 0.6716, 0.4132, 0.9597], ["Ge", 0.902, 0.0322, 0.9417], ["O", 0.2889, 0.2635, 0.7264], ["Ge", 0.3008, 0.7958, 0.9472], ["Ge", 0.6658, 0.6717, 0.6432], ["O", 0.9504, 0.6616, 0.6796]]}, "structure_after_r2scan": {"lattice_angstrom": [[9.567, 5.524, 0.0], [-9.567, 5.524, 0.0], [0.0, 0.0, 47.323]], "sites_fractional": [["Ga", 0.0011, 0.5023, 0.5957], ["Ga", 0.1649, 0.8314, 0.5939], ["Ga", 0.9973, 0.995, 0.5899], ["Ga", 0.1662, 0.3313, 0.5922], ["Ga", 0.332, 0.6672, 0.5939], ["Ga", 0.3277, 0.1618, 0.592], ["Ga", 0.4965, 0.5001, 0.5902], ["Ga", 0.665, 0.8327, 0.5912], ["Ga", 0.4942, 0.9917, 0.5921], ["Ga", 0.6574, 0.3251, 0.5956], ["Ga", 0.8289, 0.6594, 0.5926], ["Ga", 0.8332, 0.1658, 0.5929], ["N", 0.1657, 0.6664, 0.5802], ["N", 0.331, 0.9982, 0.5788], ["N", 0.1635, 0.1631, 0.5786], ["N", 0.3308, 0.5005, 0.5785], ["N", 0.4979, 0.8278, 0.5782], ["N", 0.495, 0.3308, 0.5801], ["N", 0.6648, 0.6643, 0.5782], ["N", 0.8331, 0.9997, 0.5782], ["N", 0.6632, 0.1622, 0.5806], ["N", 0.8283, 0.4904, 0.581], ["N", 0.9953, 0.8268, 0.579], ["N", 0.9997, 0.335, 0.5806], ["Ga", 0.1666, 0.6666, 0.5388], ["Ga", 0.3328, 0.9993, 0.538], ["Ga", 0.1667, 0.1668, 0.5375], ["Ga", 0.333, 0.5009, 0.5377], ["Ga", 0.4992, 0.832, 0.5376], ["Ga", 0.4999, 0.3329, 0.5382], ["Ga", 0.667, 0.6669, 0.5375], ["Ga", 0.8331, 0.0002, 0.5374], ["Ga", 0.6661, 0.1662, 0.5387], ["Ga", 0.8328, 0.4981, 0.5391], ["Ga", 0.9995, 0.8318, 0.5379], ["Ga", 0.0, 0.3343, 0.5388], ["N", 0.0, 0.5, 0.5245], ["N", 0.1667, 0.8333, 0.5245], ["N", 0.0, 0.0, 0.5245], ["N", 0.1667, 0.3333, 0.5245], ["N", 0.3333, 0.6667, 0.5245], ["N", 0.3333, 0.1667, 0.5245], ["N", 0.5, 0.5, 0.5245], ["N", 0.6667, 0.8333, 0.5245], ["N", 0.5, 0.0, 0.5245], ["N", 0.6667, 0.3333, 0.5245], ["N", 0.8333, 0.6667, 0.5245], ["N", 0.8333, 0.1667, 0.5245], ["Ga", 0.0, 0.5, 0.4831], ["Ga", 0.1667, 0.8333, 0.4831], ["Ga", 0.0, 0.0, 0.4831], ["Ga", 0.1667, 0.3333, 0.4831], ["Ga", 0.3333, 0.6667, 0.4831], ["Ga", 0.3333, 0.1667, 0.4831], ["Ga", 0.5, 0.5, 0.4831], ["Ga", 0.6667, 0.8333, 0.4831], ["Ga", 0.5, 0.0, 0.4831], ["Ga", 0.6667, 0.3333, 0.4831], ["Ga", 0.8333, 0.6667, 0.4831], ["Ga", 0.8333, 0.1667, 0.4831], ["N", 0.1667, 0.6667, 0.4696], ["N", 0.3333, 1.0, 0.4696], ["N", 0.1667, 0.1667, 0.4696], ["N", 0.3333, 0.5, 0.4696], ["N", 0.5, 0.8333, 0.4696], ["N", 0.5, 0.3333, 0.4696], ["N", 0.6667, 0.6667, 0.4696], ["N", 0.8333, 1.0, 0.4696], ["N", 0.6667, 0.1667, 0.4696], ["N", 0.8333, 0.5, 0.4696], ["N", 0.0, 0.8333, 0.4696], ["N", 1.0, 0.3333, 0.4696], ["Ga", 0.1667, 0.6667, 0.4282], ["Ga", 0.3333, 1.0, 0.4282], ["Ga", 0.1667, 0.1667, 0.4282], ["Ga", 0.3333, 0.5, 0.4282], ["Ga", 0.5, 0.8333, 0.4282], ["Ga", 0.5, 0.3333, 0.4282], ["Ga", 0.6667, 0.6667, 0.4282], ["Ga", 0.8333, 1.0, 0.4282], ["Ga", 0.6667, 0.1667, 0.4282], ["Ga", 0.8333, 0.5, 0.4282], ["Ga", 0.0, 0.8333, 0.4282], ["Ga", 1.0, 0.3333, 0.4282], ["N", 0.0, 0.5, 0.4147], ["N", 0.1667, 0.8333, 0.4147], ["N", 0.0, 0.0, 0.4147], ["N", 0.1667, 0.3333, 0.4147], ["N", 0.3333, 0.6667, 0.4147], ["N", 0.3333, 0.1667, 0.4147], ["N", 0.5, 0.5, 0.4147], ["N", 0.6667, 0.8333, 0.4147], ["N", 0.5, 0.0, 0.4147], ["N", 0.6667, 0.3333, 0.4147], ["N", 0.8333, 0.6667, 0.4147], ["N", 0.8333, 0.1667, 0.4147], ["Ga", 0.0, 0.5, 0.3734], ["Ga", 0.1667, 0.8333, 0.3734], ["Ga", 0.0, 0.0, 0.3734], ["Ga", 0.1667, 0.3333, 0.3734], ["Ga", 0.3333, 0.6667, 0.3734], ["Ga", 0.3333, 0.1667, 0.3734], ["Ga", 0.5, 0.5, 0.3734], ["Ga", 0.6667, 0.8333, 0.3734], ["Ga", 0.5, 0.0, 0.3734], ["Ga", 0.6667, 0.3333, 0.3734], ["Ga", 0.8333, 0.6667, 0.3734], ["Ga", 0.8333, 0.1667, 0.3734], ["N", 0.1667, 0.6667, 0.3598], ["N", 0.3333, 1.0, 0.3598], ["N", 0.1667, 0.1667, 0.3598], ["N", 0.3333, 0.5, 0.3598], ["N", 0.5, 0.8333, 0.3598], ["N", 0.5, 0.3333, 0.3598], ["N", 0.6667, 0.6667, 0.3598], ["N", 0.8333, 1.0, 0.3598], ["N", 0.6667, 0.1667, 0.3598], ["N", 0.8333, 0.5, 0.3598], ["N", 0.0, 0.8333, 0.3598], ["N", 1.0, 0.3333, 0.3598], ["H", 0.3333, 1.0, 0.3383], ["H", 0.1667, 0.1667, 0.3383], ["H", 0.3333, 0.5, 0.3383], ["H", 0.5, 0.8333, 0.3383], ["H", 0.6667, 0.6667, 0.3383], ["H", 0.6667, 0.1667, 0.3383], ["H", 0.8333, 0.5, 0.3383], ["H", 0.0, 0.8333, 0.3383], ["H", 1.0, 0.3333, 0.3383], ["Ga", 0.9979, 0.4963, 0.9982], ["Ga", 0.1666, 0.8296, 0.0003], ["Ga", 0.0053, 0.9972, 0.997], ["Ga", 0.1715, 0.343, 0.9987], ["Ga", 0.3372, 0.6658, 0.0015], ["Ga", 0.3366, 0.1723, 0.0024], ["Ga", 0.5025, 0.5034, 0.0018], ["Ga", 0.6718, 0.8452, 0.9979], ["Ga", 0.4962, 0.0003, 0.9998], ["Ga", 0.6689, 0.3455, 0.9975], ["Ga", 0.8368, 0.6722, 0.0059], ["Ga", 0.8408, 0.1676, 0.9999], ["N", 0.1667, 0.66, 0.0136], ["N", 0.3323, 0.0018, 0.0145], ["N", 0.1669, 0.1713, 0.0121], ["N", 0.3374, 0.5027, 0.015], ["N", 0.5029, 0.8379, 0.0135], ["N", 0.5061, 0.3395, 0.0149], ["N", 0.6699, 0.675, 0.0126], ["N", 0.8399, 0.0015, 0.0136], ["N", 0.669, 0.1722, 0.0099], ["N", 0.8365, 0.5043, 0.0135], ["N", 0.0043, 0.8356, 0.0147], ["N", 0.0023, 0.3357, 0.014], ["Ga", 0.1661, 0.6649, 0.0545], ["Ga", 0.3332, 0.0, 0.0551], ["Ga", 0.1656, 0.1674, 0.0539], ["Ga", 0.3327, 0.4997, 0.0554], ["Ga", 0.5008, 0.8342, 0.0546], ["Ga", 0.5012, 0.334, 0.0553], ["Ga", 0.6658, 0.6684, 0.055], ["Ga", 0.8347, 0.0001, 0.0542], ["Ga", 0.6671, 0.1676, 0.0534], ["Ga", 0.8341, 0.499, 0.0551], ["Ga", 0.0022, 0.8358, 0.0556], ["Ga", 0.0009, 0.3339, 0.0545], ["N", 0.0, 0.5, 0.0684], ["N", 0.1667, 0.8333, 0.0684], ["N", 0.0, 0.0, 0.0684], ["N", 0.1667, 0.3333, 0.0684], ["N", 0.3333, 0.6667, 0.0684], ["N", 0.3333, 0.1667, 0.0684], ["N", 0.5, 0.5, 0.0684], ["N", 0.6667, 0.8333, 0.0684], ["N", 0.5, 0.0, 0.0684], ["N", 0.6667, 0.3333, 0.0684], ["N", 0.8333, 0.6667, 0.0684], ["N", 0.8333, 0.1667, 0.0684], ["Ga", 0.0, 0.5, 0.1098], ["Ga", 0.1667, 0.8333, 0.1098], ["Ga", 0.0, 0.0, 0.1098], ["Ga", 0.1667, 0.3333, 0.1098], ["Ga", 0.3333, 0.6667, 0.1098], ["Ga", 0.3333, 0.1667, 0.1098], ["Ga", 0.5, 0.5, 0.1098], ["Ga", 0.6667, 0.8333, 0.1098], ["Ga", 0.5, 0.0, 0.1098], ["Ga", 0.6667, 0.3333, 0.1098], ["Ga", 0.8333, 0.6667, 0.1098], ["Ga", 0.8333, 0.1667, 0.1098], ["N", 0.1667, 0.6667, 0.1233], ["N", 0.3333, 1.0, 0.1233], ["N", 0.1667, 0.1667, 0.1233], ["N", 0.3333, 0.5, 0.1233], ["N", 0.5, 0.8333, 0.1233], ["N", 0.5, 0.3333, 0.1233], ["N", 0.6667, 0.6667, 0.1233], ["N", 0.8333, 1.0, 0.1233], ["N", 0.6667, 0.1667, 0.1233], ["N", 0.8333, 0.5, 0.1233], ["N", 0.0, 0.8333, 0.1233], ["N", 1.0, 0.3333, 0.1233], ["Ga", 0.1667, 0.6667, 0.1646], ["Ga", 0.3333, 1.0, 0.1646], ["Ga", 0.1667, 0.1667, 0.1646], ["Ga", 0.3333, 0.5, 0.1646], ["Ga", 0.5, 0.8333, 0.1646], ["Ga", 0.5, 0.3333, 0.1646], ["Ga", 0.6667, 0.6667, 0.1646], ["Ga", 0.8333, 1.0, 0.1646], ["Ga", 0.6667, 0.1667, 0.1646], ["Ga", 0.8333, 0.5, 0.1646], ["Ga", 0.0, 0.8333, 0.1646], ["Ga", 1.0, 0.3333, 0.1646], ["N", 0.0, 0.5, 0.1782], ["N", 0.1667, 0.8333, 0.1782], ["N", 0.0, 0.0, 0.1782], ["N", 0.1667, 0.3333, 0.1782], ["N", 0.3333, 0.6667, 0.1782], ["N", 0.3333, 0.1667, 0.1782], ["N", 0.5, 0.5, 0.1782], ["N", 0.6667, 0.8333, 0.1782], ["N", 0.5, 0.0, 0.1782], ["N", 0.6667, 0.3333, 0.1782], ["N", 0.8333, 0.6667, 0.1782], ["N", 0.8333, 0.1667, 0.1782], ["Ga", 0.0, 0.5, 0.2195], ["Ga", 0.1667, 0.8333, 0.2195], ["Ga", 0.0, 0.0, 0.2195], ["Ga", 0.1667, 0.3333, 0.2195], ["Ga", 0.3333, 0.6667, 0.2195], ["Ga", 0.3333, 0.1667, 0.2195], ["Ga", 0.5, 0.5, 0.2195], ["Ga", 0.6667, 0.8333, 0.2195], ["Ga", 0.5, 0.0, 0.2195], ["Ga", 0.6667, 0.3333, 0.2195], ["Ga", 0.8333, 0.6667, 0.2195], ["Ga", 0.8333, 0.1667, 0.2195], ["N", 0.1667, 0.6667, 0.2331], ["N", 0.3333, 1.0, 0.2331], ["N", 0.1667, 0.1667, 0.2331], ["N", 0.3333, 0.5, 0.2331], ["N", 0.5, 0.8333, 0.2331], ["N", 0.5, 0.3333, 0.2331], ["N", 0.6667, 0.6667, 0.2331], ["N", 0.8333, 1.0, 0.2331], ["N", 0.6667, 0.1667, 0.2331], ["N", 0.8333, 0.5, 0.2331], ["N", 0.0, 0.8333, 0.2331], ["N", 1.0, 0.3333, 0.2331], ["H", 0.3333, 1.0, 0.2546], ["H", 0.1667, 0.1667, 0.2546], ["H", 0.3333, 0.5, 0.2546], ["H", 0.5, 0.8333, 0.2546], ["H", 0.6667, 0.6667, 0.2546], ["H", 0.6667, 0.1667, 0.2546], ["H", 0.8333, 0.5, 0.2546], ["H", 0.0, 0.8333, 0.2546], ["H", 1.0, 0.3333, 0.2546], ["O", 0.185, 0.4061, 0.9618], ["O", 0.9299, 0.8295, 0.7132], ["N", 0.4859, 0.8153, 0.6849], ["O", 0.1833, 0.9205, 0.7723], ["Al", 0.801, 0.963, 0.755], ["O", 0.6893, 0.8745, 0.7273], ["Ge", 0.844, 0.9979, 0.6428], ["N", 0.2708, 0.7326, 0.9116], ["O", 0.0444, 0.9098, 0.8968], ["O", 0.7866, 0.6269, 0.6304], ["Al", 0.2899, 0.5485, 0.7724], ["O", 0.9973, 0.6946, 0.8128], ["O", 0.7486, 0.4154, 0.9019], ["O", 0.1027, 0.1821, 0.6849], ["Al", 0.2303, 0.0277, 0.8877], ["Ge", 0.6561, 0.8345, 0.6931], ["Ge", 0.8136, 0.5732, 0.8129], ["O", 0.2809, 0.5068, 0.8107], ["Al", 0.6213, 0.8529, 0.9256], ["O", 0.4469, 0.9149, 0.6273], ["O", 0.9272, 0.422, 0.9616], ["O", 0.9014, 0.1708, 0.9629], ["Al", 0.087, 0.8048, 0.7013], ["O", 0.3461, 0.084, 0.8186], ["N", 0.17, 0.3513, 0.8652], ["Al", 0.2037, 0.7901, 0.7594], ["O", 0.1507, 0.3751, 0.7544], ["Al", 0.4739, 0.3589, 0.9429], ["O", 0.0504, 0.4426, 0.9133], ["O", 0.0184, 0.4479, 0.824], ["O", 0.8004, 0.5121, 0.778], ["O", 0.0026, 0.1943, 0.9182], ["Al", 0.0676, 0.8578, 0.9342], ["O", 0.3238, 0.4671, 0.6818], ["N", 0.2226, 0.7561, 0.6821], ["O", 0.7891, 0.4827, 0.8452], ["O", 0.0356, 0.9651, 0.8139], ["Ge", 0.1553, 0.2169, 0.7526], ["O", 0.531, 0.6728, 0.9162], ["O", 0.3119, 0.6332, 0.6332], ["N", 0.9975, 0.9561, 0.9578], ["Al", 0.3814, 0.5436, 0.9401], ["Ge", 0.0035, 0.2255, 0.88], ["O", 0.4689, 0.6025, 0.7676], ["O", 0.2683, 0.5942, 0.7311], ["Ge", 0.0897, 0.612, 0.9064], ["O", 0.8632, 0.2476, 0.8683], ["O", 0.255, 0.7127, 0.8361], ["O", 0.3777, 0.2021, 0.9647], ["O", 0.3013, 0.127, 0.6319], ["Al", 0.3391, 0.3759, 0.8806], ["O", 0.4423, 0.9759, 0.961], ["Al", 0.7781, 0.3125, 0.8478], ["O", 0.9891, 0.0717, 0.7389], ["O", 0.4686, 0.8109, 0.8613], ["O", 0.0596, 0.4625, 0.6899], ["O", 0.5412, 0.4556, 0.8823], ["Ge", 0.889, 0.5403, 0.7466], ["Ge", 0.393, 0.8811, 0.6615], ["O", 0.8371, 0.977, 0.6804], ["O", 0.766, 0.8217, 0.7764], ["O", 0.8447, 0.1447, 0.6313], ["O", 0.7596, 0.269, 0.8116], ["Ge", 0.6122, 0.6879, 0.79], ["Ge", 0.9691, 0.0661, 0.8285], ["Al", 0.5945, 0.6396, 0.8809], ["Al", 0.0017, 0.0149, 0.7014], ["Al", 0.4576, 0.0695, 0.8417], ["O", 0.4324, 0.0487, 0.6741], ["O", 0.3466, 0.972, 0.8711], ["O", 0.5646, 0.0069, 0.8244], ["Al", 0.1427, 0.9811, 0.6464], ["O", 0.0344, 0.2198, 0.8095], ["N", 0.6696, 0.6786, 0.6819], ["O", 0.6978, 0.8196, 0.8654], ["O", 0.3659, 0.6839, 0.9616], ["O", 0.784, 0.0033, 0.8211], ["Al", 0.0228, 0.3378, 0.9431], ["N", 0.1497, 0.7904, 0.9624], ["O", 0.4289, 0.2983, 0.6769], ["O", 0.5926, 0.2206, 0.8591], ["N", 0.9706, 0.0576, 0.8654], ["O", 0.674, 0.6054, 0.8136], ["O", 0.4837, 0.501, 0.9636], ["Al", 0.5472, 0.3024, 0.886], ["Al", 0.8735, 0.8858, 0.8829], ["Al", 0.1269, 0.3739, 0.829], ["O", 0.4983, 0.5333, 0.6309], ["O", 0.2103, 0.3354, 0.6296], ["O", 0.056, 0.7019, 0.7351], ["Ge", 0.4564, 0.1914, 0.654], ["O", 0.0002, 0.9966, 0.631], ["Ge", 0.2021, 0.0359, 0.7982], ["O", 0.5079, 0.2408, 0.9211], ["O", 0.787, 0.6905, 0.8828], ["O", 0.0036, 0.5156, 0.6343], ["O", 0.5395, 0.9406, 0.9129], ["Ge", 0.343, 0.7494, 0.7113], ["O", 0.2334, 0.1921, 0.7814], ["O", 0.147, 0.8412, 0.6317], ["O", 0.1935, 0.6507, 0.7805], ["O", 0.0234, 0.616, 0.8721], ["O", 0.7999, 0.9265, 0.9135], ["O", 0.127, 0.9648, 0.6834], ["N", 0.6917, 0.8369, 0.6312], ["Ge", 0.3244, 0.4917, 0.6454], ["Ge", 0.8603, 0.5851, 0.8864], ["Ge", 0.2799, 0.2932, 0.6916], ["O", 0.3527, 0.3942, 0.9198], ["Ge", 0.3779, 0.6522, 0.838], ["O", 0.2558, 0.9884, 0.9231], ["Al", 0.8228, 0.467, 0.9385], ["O", 0.691, 0.8944, 0.9607], ["O", 0.7591, 0.5323, 0.7234], ["O", 0.3349, 0.2066, 0.8784], ["Al", 0.6278, 0.8911, 0.8419], ["Ge", 0.8075, 0.6637, 0.699], ["O", 0.5349, 0.751, 0.8156], ["N", 0.9514, 0.6459, 0.9231], ["O", 0.6017, 0.2753, 0.6329], ["O", 0.7464, 0.0749, 0.768], ["Al", 0.4038, 0.8657, 0.8887], ["Al", 0.4063, 0.0932, 0.9415], ["Ge", 0.1052, 0.6211, 0.8161], ["Ge", 0.0648, 0.5863, 0.6669], ["Ge", 0.7205, 0.106, 0.8023], ["Al", 0.0923, 0.4525, 0.7257], ["O", 0.9401, 0.42, 0.7423], ["O", 0.4255, 0.5601, 0.8615], ["O", 0.3437, 0.865, 0.7358], ["O", 0.6716, 0.4135, 0.9605], ["Ge", 0.9056, 0.0337, 0.9417], ["O", 0.2883, 0.2614, 0.7273], ["Ge", 0.3016, 0.7963, 0.9475], ["Ge", 0.6685, 0.671, 0.6435], ["O", 0.9526, 0.6581, 0.6806]]}, "definitions": "The barrier for holes is the channel's valence edge less the insulator's, and that for electrons is the insulator's conduction edge less the channel's. By our own rule, the glass's valence edge passes over one filled level for every 20 anions, which in oxides usually puts it 0.2 to 0.7 eV under the highest, and with nitrogen can put it further. Its conduction edge passes over up to as many empty levels that are spread over fewer than ten atoms.", "run_times": ["r²SCAN and HSE06 on the channel's crystal (4 atoms): 11 s on 16 vCPUs (Intel Xeon).", "melt, quench and vibrations of the glass with PET-MAD, 6 runs (123 atoms): 3,358 to 3,711 s each on 4 vCPUs (AMD EPYC).", "r²SCAN relaxation of the glass in the DFT code, 6 runs (123 atoms): 245 to 527 s each on 16 vCPUs (AMD EPYC, Intel Xeon).", "levels of the glass in the DFT code, once with HSE06 and twice with dielectric-dependent PBE0, 6 runs (123 atoms): 474 to 824 s each on 16 vCPUs (AMD EPYC, Intel Xeon).", "melt and quench of the insulator on the channel with PET-MAD, 10 runs (304 atoms): 665 to 2,648 s each on 16 vCPUs (AMD EPYC, Intel Xeon).", "r²SCAN relaxation of the stack in the DFT code, 10 runs (394 atoms): 432 to 2,229 s each on 16 vCPUs (AMD EPYC, Intel Xeon)."]}